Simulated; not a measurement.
{"formula": "BaCaYSbO6", "space_group": "F-43m", "property": "effective masses", "method": {"name": "r²SCAN without spin–orbit coupling or phonons, as the bare bands' conductivity masses, averaged over each edge's carriers at 300 K", "program": "The DFT code and BoltzTraP2 26.3.1", "known_error": "In our tests against HSE06 with spin–orbit coupling, r²SCAN's mean masses were 8% off for the electrons of 12 semiconductors and 13% off for the holes of nine, which were mostly too light."}, "notes": ["The distance to the next band is the least at one k-point, among the states within 0.1 eV of the edge.", "The remaining notes are on the crystal's structure and ground state.", "The gap in r²SCAN is typically 20 to 30% too narrow, by our tests."], "structure": {"cell": {"a": 8.337}, "sites": [["Ba", "4a", 0, 0, 0], ["Ca", "4b", 0.5, 0.5, 0.5], ["Y", "4c", 0.25, 0.25, 0.25], ["Sb", "4d", 0.75, 0.75, 0.75], ["O", "24g", 0.5134, 0.25, 0.25]], "relaxed_in": "r²SCAN", "starting_structure": "a calculated one from the Materials Project"}, "values": {"electron_mass_mₑ": 0.4, "electron_density_of_states_mass_mₑ": 0.39, "effective_density_of_conduction_states_at_300_K_per_cm3": 6.1e+18, "conduction_bottom_at": "Γ", "distance_to_the_next_conduction_band_eV": 0.45, "hole_mass_mₑ": 2.1, "hole_density_of_states_mass_mₑ": 6.5, "effective_density_of_valence_states_at_300_K_per_cm3": 4.2e+20, "valence_top_at": "Γ", "distance_to_the_next_valence_band_eV": 0.0}, "ground_state": {"method": "r²SCAN", "program": "dft", "energy_above_hull_meV_per_atom": 105, "magnetic_order": "none"}, "notes_on_the_results": {"notes": ["Three bands meet at the valence top, to within 5 meV."]}, "run_times": {"this_property": ["r²SCAN single point with band energies, 4 runs (10 atoms, 4×4×4 k-mesh): from 7 s (bands at 10 k-points) to 23 s (bands at 121 k-points) on 4 vCPUs (AMD EPYC), summing to 58 s.", "r²SCAN single point with band energies, 2 runs (10 atoms, 4×4×4 k-mesh, bands at 320 k-points): 11 to 13 s each on 16 vCPUs (AMD EPYC).", "BoltzTraP2, band interpolation and Boltzmann transport (10 atoms, 4 bands, 235 irreducible k-points): 9 s on 4 vCPUs (AMD EPYC).", "Together these used 11 vCPU-minutes."]}}